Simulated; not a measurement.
{"formula": "Sr2Cu(PO4)2", "space_group": "C2/m", "property": "magnetic ground state among collinear orders", "method": {"name": "r²SCAN+U (U = 3 eV on Cu)", "program": "dft", "known_error": "It can choose the wrong order, or give one to a crystal that really has none, and on three antiferromagnets of divalent Cu in our tests, r²SCAN with a U made the strongest coupling 1.3 to 1.9 times the measured one. Its competing phases and elements may have used any of our builds. Put on one zero, their energies agreed within 0.13 meV per atom in nine of ten, but about one magnetic run in fifty ended in another state."}, "notes": ["The moments are spins alone, and a site's is that within a sphere whose radius is about 0.4 of its atom's shortest bond.", "A label such as O3 counts that element's sites, in the structure's order.", "In our tests on ten oxides and oxychlorides of divalent Cu, the gap in r²SCAN with a U missed measured ones by 0.4 eV on average, and was from 1.0 too narrow to 0.4 too wide."], "caution": "Some of these results are doubtful; see the notes after them.", "structure": {"cell": {"a": 11.537, "b": 5.084, "c": 6.573, "beta": 106.52}, "sites": [["Sr", "4i", 0.3285, 0, 0.2838], ["Cu", "2a", 0, 0, 0], ["P", "4i", 0.3575, 0, 0.7913], ["O", "4i", 0.2289, 0, 0.6395], ["O", "4i", 0.4511, 0, 0.6698], ["O", "8j", 0.1303, 0.255, 0.0609]], "relaxed_in": "r²SCAN+U (U = 3 eV on Cu)", "starting_structure": "a calculated one from the Open Quantum Materials Database"}, "values": {"magnetic_order": "antiferromagnetic", "kind_of_order_is_decided_in_this_method": true, "net_moment_μB_per_formula_unit": 0.0, "site_moments_μB": {"Cu": [0.72, -0.72], "O3": [0.05, -0.05]}, "list_of_orders": [{"order": "the ground state's order (spins opposed in all of the Cu–Cu pairs at 5.09 Å, half at 6.30 Å and none at 6.57 Å)", "energy_meV_per_magnetic_atom": -10.9}, {"order": "spins opposed in all of the Cu–Cu pairs at 5.09 Å, half at 6.30 Å and all at 6.57 Å", "energy_meV_per_magnetic_atom": -10.9}, {"order": "spins opposed in none of the Cu–Cu pairs at 5.09 Å, all at 6.30 Å and none at 6.57 Å", "energy_meV_per_magnetic_atom": -0.2}, {"order": "spins opposed in none of the Cu–Cu pairs at 5.09 Å, all at 6.30 Å and all at 6.57 Å", "energy_meV_per_magnetic_atom": -0.2}, {"order": "parallel spins", "energy_meV_per_magnetic_atom": 0}]}, "ground_state": {"method": "r²SCAN+U", "program": "dft", "energy_above_hull_meV_per_atom": 0}, "notes_on_the_results": {"notes": ["By their coarse meshes of k-points, the list's energies can be several meV off.", "The crystal's relaxation began in space group P-1 with 13 atoms in the primitive cell, and ended within 0.03 Å of the higher symmetry of space group C2/m.", "Spins are opposed in all of the Cu–Cu pairs at 5.08 Å and in half at 6.30 Å. The spins form alternating (1 −1 0) layers, 4.6 Å apart.", "This is the lowest state found from seven collinear starts. The list's distances and energies, per Cu, are from rougher runs with fewer k-points, on the structure relaxed from parallel spins. With the two compared states relaxed and with the full k-points, this state lies 10.9 meV per Cu below parallel spins. The list leaves out further states, from 0.0 up.", "The electrons with a U may settle in several states, and this is the lowest that a search found in this cell."]}}